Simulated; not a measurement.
{"film": "amorphous In–Ga–Zn oxide (In:Ga:Zn = 5:1:3)", "defect": "an oxygen vacancy", "method": "Plane-wave PAW DFT in VASP 6.6.1, with the potentials In_d, Ga_d_GW, Zn, O and H, at 450 eV, in a periodic amorphous cell of about 72 metal atoms, made self-consistent at the one k-point (¼, ¼, ¼). Each run begins with a rough one in PBEsol, which in a charged cell gives a BRMIX warning, as it starts from neutral atoms. Every run is a single point at a structure that r²SCAN relaxed in our DFT code, in a cell that a learned potential had quenched. A defect's structure is a minimum from a search about one site. It needn't be the lowest there, nor its charge the stable one. The cell has one defect for about 100 O, and a uniform background cancels any charge. Its O are matched to the perfect film's by the least movement, which also names any vacant site, and a distance from the defect is from the nearest of that site and its H. r²SCAN and LAK are meta-GGAs, and HSE06 is a screened hybrid. A shift is a core electron's binding energy, as XPS sees it, less its element's mean in the perfect cell. An initial-state shift has no hole, and is that of the depth of r²SCAN's 1s level, for the metals too. A shift with the hole comes from the cost in total energy of taking an electron from one atom's O 1s, In 3d, Ga 2p or Zn 2p shell and out of the cell, while the valence electrons relax, without spin, and the atoms and the other core electrons are held. That cost less the 1s level's depth is set against its mean over eight O, or two atoms of that metal, drawn at random from the perfect cell, and the difference is added to the initial-state shift. A defect's cell is aligned with the perfect one on the levels of the half of the atoms that lie furthest from the defect. The atoms described are any hydroxyl's O, the nearest metal to any H on metal and, where electrons are trapped, the nearby metal or pair of metals whose spheres gain most s electrons in r²SCAN. Beside an H, those must also match the metals that hold the electrons in our DFT code. If that leaves no O or no metal, the most changed one is added, which is that within 4 Å whose 1s level the defect moves most, up or down. In, Ga and Zn count as bonded to O within 2.65, 2.35 and 2.5 Å, and to H within 2.45, 2.2 and 2.25, and H to O within 1.3.", "film's_making": "The film is modelled by 6 cubic, periodic and stoichiometric cells of 168 atoms, with no surface and no hydrogen of their own. A learned potential cooled each from a melt, at 10 K/ps from 1,900 to 700 K, at no pressure. 2 more of this film's cells were dropped for beginning to crystallise. r²SCAN relaxed the cells to zero pressure, though a cube keeps a shear stress of about 1 GPa, and aged them: it put a vacancy (neutral, and +2) or a proton at each O, or a hydride beside each metal atom, relaxed, undid that and relaxed again, and kept any form that was over 0.04 eV lower with no O–O or metal–metal bond. A wider search can still find lower ones. A sputtered or ALD film isn't made so, and its structure may differ.", "known_errors": "An initial-state shift can have the wrong sign beside a defect: in our first 450 or so defects, r²SCAN's hole added 0.4 to 1.0 eV at a hydroxyl, and took 0.3 to 1.0 eV from a metal with trapped electrons, 0.2 ± 0.1 from a hydride's metal and 0.1 ± 0.2 from an O beside a vacancy. Beside a charged defect that was alone, with no free carriers, the shifts would be roughly 0.2 eV higher for each positive charge and lower for each negative one, which can be 100% of them, and that isn't added. The few drawn atoms leave the zero of the shifts with a hole unsure by about 0.04 eV, or 8% of a shift of 0.5 eV. In five defects' cells, a cutoff of 600 eV or four k-points moved r²SCAN's shifts by at most 0.01 eV, or 2% of their mean size. Between gases, such shifts were within about 5% of those of PySCF with all electrons, though each metal had only two or three gases. No larger cell was tried, and no second code has repeated a film.", "lab_check": "Against hydroxyls' measured O 1s shifts in eight crystalline hydroxides and oxyhydroxides, r²SCAN's were 14% (0.16 eV) off on average, mostly too small, which passes our bar of 25%. LAK's and HSE06's were 12% off. In amorphous InGaZnO₄, ZnGa₂O₄ and ZnAl₂O₄, seven separations of O 1s from a metal's line, less the same in that metal's own oxide, were 92% (0.23 eV) off in r²SCAN, which misses that bar, though the sources themselves scatter by 0.1 to 0.3 eV. The shifts of metal–metal bonds in GaSe and InSe had the right sign and were 33% too small, but are too few for a test. No shift at a vacancy or a hydride was checked.", "series": "XPS shifts: oxygen vacancies in amorphous In–Ga–Zn oxide (In:Ga:Zn = 5:1:3)", "cell": {"name": "cell 1, site 108", "atoms_with_no_defect": "In40 Ga8 Zn24 O96", "side_Å": 12.89, "film's_density_g/cm³": 6.31}, "charge": "+2", "metals_about_the_vacant_site_in_the_perfect_film": "In2GaZn", "atoms_within_4_Å_of_the_defect_or_described_below,_by_their_numbers_in_this_cell,_xyz_in_Å": "the vacant site: 0.00 0.00 0.00; O 137: 1.93 -1.21 0.36; In 26: 0.35 -1.47 1.76; In 29: 1.90 0.09 -1.35; Zn 62: -0.32 2.48 0.21; O 89: 1.51 2.07 -0.49; O 154: -0.23 -2.84 0.17; Ga 41: -1.74 -2.25 -0.76; O 143: -1.07 2.36 -1.57; O 153: -2.86 -1.08 0.18; O 80: -1.43 -0.86 2.75; O 90: -1.49 -1.53 -2.40; O 147: 0.79 0.99 -3.00; O 159: 1.63 -1.87 -2.18; In 31: -1.38 0.62 -2.95; O 141: 1.67 -0.32 2.94; Zn 58: 3.09 -0.20 1.66; Zn 55: 1.61 -3.08 -0.68; O 104: -2.39 2.69 0.94; Ga 40: -3.10 -0.83 1.97; O 133: -3.31 0.67 -1.92; Zn 64: -2.93 2.45 -0.95; In 5: 0.79 3.07 -2.43", "about_this_form": ["This form is a minimum in r²SCAN, but not in HSE06. Relaxing it in HSE06 in our DFT code led to another structure, with a move of 0.5 Å and a formation energy about 0.1 eV lower. All values here, HSE06's included, are at r²SCAN's structure.", "The film doesn't go back once this defect is undone, so its changes include a lasting rearrangement."], "atoms": [{"line": "O 1s of atom 137", "is": "the most changed O within 4 Å", "neighbours_(and_how_many_O_each_metal_has)": "Zn at 2.01 Å (4 O), In at 2.13 Å (5 O), In at 2.15 Å (5 O), Zn at 2.16 Å (4 O)", "from_the_defect_Å": 2.31, "in_the_perfect_film": "Zn at 1.98 Å (4 O), Zn at 1.98 Å (4 O), Zn at 2.00 Å (4 O), In at 2.16 Å (6 O)", "moved_from_there_Å": 1.07, "initial-state_shift_in_r²SCAN_eV": 0.21, "of_which_the_change_from_the_perfect_film_eV": 0.48, "shift_with_the_hole_eV": {"r²SCAN": 0.1, "LAK": 0.08, "HSE06": 0.13}}, {"line": "In 3d of atom 26", "is": "the most changed metal within 4 Å", "neighbours": "O at 2.10, 2.12, 2.13, 2.13 and 2.17 Å; nearest metal Zn at 2.94 Å", "from_the_defect_Å": 2.32, "in_the_perfect_film": "O at 2.11, 2.16, 2.16, 2.19, 2.24 and 2.26 Å; nearest metal Ga at 2.91 Å", "moved_from_there_Å": 0.05, "initial-state_shift_in_r²SCAN_eV": 0.33, "of_which_the_change_from_the_perfect_film_eV": 0.42, "shift_with_the_hole_eV": {"r²SCAN": 0.3, "LAK": 0.29, "HSE06": 0.36}}], "other_atoms_within_4_Å": {"columns": "the atom (and its neighbours), its distance from the defect in Å, its initial-state shift in r²SCAN, and the change in that from the perfect film, in eV", "rows": ["In 29 (5 O, was 6 O) 2.33 0.07 -0.13", "Zn 62 (4 O, was 5 O) 2.51 0.42 0.39", "O 89 (In3Zn) 2.61 0.05 0.20", "O 154 (InGaZn2) 2.86 0.64 0.20", "Ga 41 (4 O) 2.94 0.27 0.08", "O 143 (In2Zn2) 3.03 -0.07 0.12", "O 153 (InGa2) 3.06 0.42 -0.11", "O 80 (In2GaZn) 3.22 0.69 0.06", "O 90 (InGaZn) 3.22 -0.04 -0.04", "O 147 (In4) 3.26 -0.10 0.13", "O 159 (InGaZn) 3.30 -0.35 -0.37", "In 31 (6 O) 3.31 0.06 0.21", "O 141 (In2Zn2) 3.40 -0.29 0.11", "Zn 58 (4 O) 3.51 0.13 0.10", "Zn 55 (4 O) 3.54 0.15 0.19", "O 104 (InZn3) 3.72 0.04 -0.06", "Ga 40 (4 O) 3.77 0.18 -0.13", "O 133 (In3Zn, was In3) 3.89 -0.47 0.34", "Zn 64 (4 O) 3.93 -0.16 -0.16", "In 5 (6 O) 3.99 0.05 0.17"]}, "initial-state_shifts_in_r²SCAN_of_the_cell's_95_O": {"mean_change_from_the_perfect_film_of_the_12_within_4_Å_eV": 0.09, "greatest_eV": {"here": 1.02, "at_the_same_sites_in_the_perfect_film": 1.18}, "number_over_+0.8_eV": {"here": 3, "at_the_same_sites_in_the_perfect_film": 2}}, "rough_addition_to_the_shifts_beside_the_defect_if_it_were_alone,_with_no_background_or_free_carriers,_as_a_point_charge_in_the_film's_calculated_static_permittivity_eV": 0.36, "mean_seconds_for_one_hole_on_16_vCPUs,_with_the_last_two_starting_from_r²SCAN's_orbitals": {"the start in PBEsol": 310, "r²SCAN": 536, "LAK": 660, "HSE06": 3039}, "run_times": ["r²SCAN ground state, with core levels and field gradients, in VASP, 2 runs (167 to 168 atoms): 559 to 720 s each on 16 vCPUs (Intel Xeon).", "single points with a core hole in r²SCAN, then LAK, then HSE06, in VASP, 2 runs (167 atoms): 3,900 to 5,195 s each on 16 vCPUs (AMD EPYC).", "LAK ground state, with core levels and field gradients, in VASP (167 atoms): 569 s on 16 vCPUs (AMD EPYC).", "HSE06 ground state, with core levels and field gradients, in VASP (167 atoms): 3,224 s on 16 vCPUs (AMD EPYC)."]}